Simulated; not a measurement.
{"formula": "CsSi2BO6", "space_group": "I4_1/acd", "property": "orbital make-up of the electronic states", "method": {"name": "r²SCAN, with Löwdin's projections of the states", "program": "our DFT code", "known_error": "In our tests on 61 crystals, our DFT code and VASP agreed within 0.05 eV on a centre and 1 point on a share nine times in ten, but another choice of orbitals often changes a share by 10 to 60% of itself, and typically moves a centre by 0.1 eV, or by 0.3 for an early metal's d and 0.7 for a metal's p."}, "notes": ["Our DFT code projects the states on free atoms' orbitals, made orthogonal by Löwdin's method, and our own script averages over energy, so counts and shares are approximate.", "A shell's centre is the mean energy of the middle 80% of its filled states, over all its element's atoms, and its marks are the means around their 10% and 90% points. Its count includes its share of the bonds, so a formally empty shell has one too.", "What a shell has below the lowest energy that is counted, as in the 2s bands of N, O and F, is left out, so its count can be short.", "Energies are from the valence-band top, and states are counted down to −12 eV, or −17 for Cs 5p. A shell may have gaps between its marks, so its centre is a mean and needn't be a level. Weight in a distant band can pull a mark far out, and the centre too.", "The shares of the highest filled and the lowest empty state are means over any states that are degenerate with them. Those within 0.3 eV can differ, since a flatter band nearby can outweigh that state.", "The empty d shell of Cs isn't projected on, so the other atoms' shares take in part of that weight.", "These states are calculated without spin–orbit coupling, which would split Cs 5p.", "The remaining notes are on the crystal's structure and ground state.", "The gap in r²SCAN is typically 20 to 30% too narrow, by our tests."], "caution": "Some of these results are doubtful; see the notes after them.", "values": {"filled_shells": {"Cs 5p": {"electrons_per_atom": 5.9, "centre_eV": -5.91, "lower_mark_eV": -6.3, "upper_mark_eV": -4.7}, "Si 3p": {"electrons_per_atom": 1.0, "centre_eV": -4.97, "lower_mark_eV": -7.5, "upper_mark_eV": -1.9}, "B 2p": {"electrons_per_atom": 1.1, "centre_eV": -5.61, "lower_mark_eV": -7.4, "upper_mark_eV": -3.5}, "O 2p": {"electrons_per_atom": 5.1, "centre_eV": -2.95, "lower_mark_eV": -7.2, "upper_mark_eV": -0.5}}, "shares_within_0.3_eV_of_the_valence_band_top_percent": {"O 2p": 97, "Si 3p": 1, "the rest": 2}, "shares_within_0.3_eV_of_the_conduction_band_bottom_percent": {"O 2p": 3, "Si 3p": 1, "the rest": 96}, "shares_of_the_highest_filled_state_percent": {"O 2p": 98, "the rest": 2}, "shares_of_the_lowest_empty_state_percent": {"O 2p": 1, "the rest": 99}}, "structure": {"origin_choice": 2, "cell": {"a": 13.067, "c": 12.917}, "sites": [["Cs", "16f", 0.1234, 0.3734, 0.125], ["Si", "32g", 0.0912, 0.1155, 0.3367], ["B", "16f", 0.3352, 0.5852, 0.125], ["O", "32g", 0.0313, 0.1117, 0.8606], ["O", "32g", 0.1023, 0.1189, 0.2134], ["O", "32g", 0.1487, 0.0239, 0.396]], "relaxed_in": "r²SCAN", "starting_structure": "a measured one from the Crystallography Open Database"}, "ground_state": {"method": "r²SCAN", "program": "our DFT code", "energy_above_hull_meV_per_atom": 0, "magnetic_order": "none"}, "notes_on_the_results": {"notes": ["The highest energy at which Cs 5p holds most of the states is −5.70 eV, with no empty range between that and the next filled states.", "The rest of the states lies in shells that aren't named, such as most elements' outer s, or in no orbital, as between the atoms. At the conduction-band bottom it is so large that the named shells are a poor description. Most metals' empty p shells aren't projected on, so their neighbours' counts and shares take in part of that weight."]}, "run_times": {"this_property": ["Our DFT code, r²SCAN single point with density of states (80 atoms, 3×3×3 k-mesh, 6×6×6 k-mesh for the density of states): 2.8 min on 16 vCPUs (AMD EPYC)."]}}